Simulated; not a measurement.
{"formula": "Y4Ni3Cu", "space_group": "Pmm2", "property": "surface energy and work function", "of": {"face": "(0 1 1)", "terminations": ["Y, with Y at 0.84 Å, Ni at 1.12 Å and Ni at 1.67 Å beneath it as cut", "Ni, with Cu at 0.54 Å beneath it as cut"]}, "method": {"name": "r²SCAN on a slab", "program": "dft", "known_error": "In our r²SCAN tests, work functions were 0.2 eV too low on average and up to 0.7 (37 faces of 16 crystals), and five elements' mean surface energies within 21% of measurement; compounds' are untested."}, "notes": ["The slab has no spin, so any moment that Ni would take up at the face is left out.", "The surface stress is rough: in our test on one face of a metal, it went from 0.8 to 1.9 N/m with the mesh and the thickness.", "The cut breaks 16.9 Y–Ni (2.91 to 2.95 Å), 14.5 Y–Y (3.49 to 3.66 Å), 9.6 Y–Cu (2.87 to 2.93 Å), 2.4 Ni–Cu (2.55 Å) and 2.4 Ni–Ni (2.57 Å) bonds per nm², for the two new faces together.", "The slab's two sides differ, so its energy and stress are their means, and any pair of numbers is in the order of the terminations.", "The slab is bare and stoichiometric. A learned potential (PET-OMat) chose its cut and starting positions, from which r²SCAN relaxed it, with its middle held. A reconstruction may have been missed, and no other thickness was tried."], "structure": {"cell": {"a": 3.754, "b": 4.263, "c": 10.187}, "sites": [["Y", "1a", 0, 0, 0], ["Y", "1b", 0, 0.5, 0.2851], ["Y", "1c", 0.5, 0, 0.5023], ["Y", "1d", 0.5, 0.5, 0.774], ["Ni", "1a", 0, 0, 0.7106], ["Ni", "1b", 0, 0.5, 0.5696], ["Ni", "1c", 0.5, 0, 0.2096], ["Cu", "1d", 0.5, 0.5, 0.0723]], "relaxed_in": "r²SCAN", "starting_structure": "a calculated one from the Alexandria database", "slab": {"atoms": 24, "thickness_A": 11.8, "surface_cell": {"a": 3.75, "b": 11.04, "gamma": 90.0}}}, "values": {"mean_surface_energy_J_per_m2": 1.49, "work_function_eV": [2.92, 3.69], "mean_tensile_surface_stress_averaged_over_directions_N_per_m": 0.7, "outer_atoms_move_out_from_slab_middle_A": [{"Y": -0.15}, {"Ni": -0.26}]}, "ground_state": {"method": "r²SCAN", "program": "dft", "energy_above_hull_meV_per_atom": 3, "magnetic_order": "none"}, "notes_on_the_results": {"notes": ["Another cut of this face gives 1.49 J/m², as the mean of its two sides."]}, "run_times": {"this_property": ["The learned potential PET-OMat, first guess at the structure, which DFT may not use (8 atoms): 8 s on 4 vCPUs (Intel Xeon).", "The learned potential PET-OMat, screening and relaxations of candidate slabs, 3 runs (at most 112 atoms): from 23 s (1 face) to 4.7 min (12 faces) on 16 vCPUs (AMD EPYC), summing to 6.1 min.", "r²SCAN relaxation in a fixed cell, 5 runs (cell with vacuum, 4 steps): from 24 s (16 atoms, 90 k-points) to 1.7 min (24 atoms, 40 k-points) on 16 vCPUs, summing to 5.5 min.", "r²SCAN single point, 8 runs: from 20 s (8 atoms, 1,365 k-points) to 1.7 min (24 atoms, 75 k-points, cell with vacuum) on 16 vCPUs, summing to 6.0 min.", "Together these used 4.7 vCPU-hours.", "These runs were for 5 cuts of its faces together."]}}